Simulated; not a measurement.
{"film": "amorphous In–Ga–Zn oxide (In:Ga:Zn = 1:1:2)", "defect": "one added H", "method": "Plane-wave PAW DFT in VASP 6.6.1, with the potentials In_d, Ga_d_GW, Zn, O and H, at 450 eV, in a periodic amorphous cell of about 72 metal atoms, made self-consistent at the one k-point (¼, ¼, ¼). Each run begins with a rough one in PBEsol, which in a charged cell gives a BRMIX warning, as it starts from neutral atoms. Every run is a single point at a structure that r²SCAN relaxed in our DFT code, in a cell that a learned potential had quenched. A defect's structure is a minimum from a search about one site. It needn't be the lowest there, nor its charge the stable one. The cell has one defect for about 100 O, and a uniform background cancels any charge. Its O are matched to the perfect film's by the least movement, which also names any vacant site, and a distance from the defect is from the nearest of that site and its H. The O K edge is the absorption of X-rays by one O's 1s electron, in the dipole approximation, as the mean of three polarisations. The cell is made self-consistent, without spin, with a whole 1s electron or half of one taken from that O and from the cell, in the meta-GGA r²SCAN or LAK. With that density held, the empty levels are found at four special k-points. A line's energy is its level, plus the cost in total energy of the whole hole in the same functional, plus one constant for each method, which puts crystalline ZnO's highest peak at 537.6 eV, the median of seven published spectra, which span 1.1 eV. Lines are Gaussians, 1 eV wide at half height, and there are no vibrations or excitations of a second electron. Everything is for 528 to 548 eV. The edge is where the cross-section first reaches 0.25 Mb, the mean energy is weighted by it, and a peak is a maximum that stands out by 3% of the highest. An initial-state shift is the depth of r²SCAN's 1s level with no hole, less the mean in the perfect cell. For that, the levels of the half of the atoms that lie furthest from the defect are aligned with the perfect cell's. The O is the hydroxyl's, or at a vacancy the one within 4 Å whose level the vacancy changes most, up or down. It's compared with the O at the same site of the perfect film. A film's spectrum would be the mean over all its O. The initial-state shifts aren't corrected for the charged defect's periodic images or background. In, Ga and Zn count as bonded to O within 2.65, 2.35 and 2.5 Å, and to H within 2.45, 2.2 and 2.25, and H to O within 1.3.", "film's_making": "The film is modelled by 8 cubic, periodic and stoichiometric cells of 162 atoms, with no surface and no hydrogen of their own. A learned potential cooled each from a melt, at 30 K/ps from 1,900 to 700 K, at no pressure. Most compositions were cooled more slowly, but those like this one then tend to crystallise. r²SCAN relaxed the cells to zero pressure, though a cube keeps a shear stress of about 1 GPa, and aged them: it put a vacancy (neutral, and +2) or a proton at each O, or a hydride beside each metal atom, relaxed, undid that and relaxed again, and kept any form that was over 0.04 eV lower with no O–O or metal–metal bond. A wider search can still find lower ones. A sputtered or ALD film isn't made so, and its structure may differ.", "known_errors": "At three sites in r²SCAN with a whole hole, a 3×3×3 mesh in place of the four k-points changed the cross-section by 1% on average, and moved the edge and peaks by at most 0.1 eV, though a faint peak can come or go. No larger cell was tried, and no second code has repeated a spectrum.", "lab_check": "Six measured peaks of crystalline β-Ga₂O₃, In₂O₃ and Mg(OH)₂ were compared with our nearest ones. On the scale that we had fixed beforehand, from the highest peaks of ZnO and MgO, r²SCAN's with a whole hole were 1.0 eV off on average, or 30% of the peaks' spacing, which misses our bar of 15%. That matched different peaks of MgO, so after seeing the spectra we set the scale here on ZnO alone. On it the miss is 0.5 eV (15%) with a whole hole in either functional, which is no fresh test. Half a hole does as well on the oxides, but gives no separate first peak in the hydroxide. The heights weren't checked, and we found no measured spectrum of a film like these or of a defect.", "series": "O K edges: added H atoms in amorphous In–Ga–Zn oxide (In:Ga:Zn = 1:1:2)", "cell": {"name": "cell 5, site 118", "atoms_with_no_defect": "In18 Ga18 Zn36 O90", "side_Å": 12.83, "film's_density_g/cm³": 5.67}, "charge": "+1", "hydrogen_is": "a hydroxyl", "atoms_within_4_Å_of_the_defect_or_described_below,_by_their_numbers_in_this_cell,_xyz_in_Å": "H 162: 0.00 0.00 0.00; O 118: -0.75 -0.33 0.56; O 161: 1.45 0.98 -0.45; Ga 22: -1.71 1.05 1.32; Ga 23: 2.01 0.91 1.37; In 0: -1.43 -2.38 0.60; O 111: -0.79 2.64 1.22; Zn 70: 2.99 -0.32 -0.89; O 80: 2.99 -0.61 1.03; O 74: 1.05 1.04 2.92; In 8: 1.03 2.56 -1.77; O 117: -0.47 -2.52 -2.29; O 123: -2.81 -1.88 -0.93; O 129: -0.17 -2.82 2.22; O 125: -3.50 0.85 0.70; O 146: -2.24 0.94 3.06; O 160: 0.88 1.42 -3.57", "O": "atom 118", "is": "a hydroxyl's O", "neighbours_(and_how_many_O_each_metal_has)": "Ga at 1.85 Å (4 O), In at 2.16 Å (5 O); H at 0.990 Å", "from_the_defect_Å": 0.99, "in_the_perfect_film": "Ga at 1.78 Å (4 O), In at 2.05 Å (5 O), Zn at 2.10 Å (5 O)", "moved_from_there_Å": 1.22, "initial-state_shift_in_r²SCAN_eV": 0.88, "of_which_the_change_from_the_perfect_film_eV": 1.46, "absorption_in_the_perfect_film": {"cross-section_in_Mb_at_every_0.5_eV_from_528_eV": {"r²SCAN, whole hole": "0.00 0.00 0.00 0.00 0.01 0.04 0.13 0.30 0.46 0.63 0.77 0.79 0.77 0.71 0.73 0.75 0.64 0.60 0.67 0.70 0.74 0.70 0.61 0.60 0.58 0.51 0.47 0.48 0.51 0.50 0.46 0.43 0.42 0.41 0.43 0.44 0.42 0.40 0.35 0.32 0.32", "r²SCAN, half a hole": "0.00 0.00 0.00 0.01 0.03 0.08 0.18 0.30 0.43 0.56 0.69 0.80 0.79 0.76 0.80 0.81 0.72 0.74 0.83 0.87 0.86 0.77 0.74 0.77 0.72 0.62 0.58 0.63 0.69 0.63 0.56 0.53 0.49 0.48 0.49 0.50 0.50 0.46 0.40 0.38 0.40", "LAK, whole hole": "0.00 0.00 0.00 0.00 0.02 0.07 0.19 0.36 0.51 0.65 0.69 0.68 0.69 0.68 0.74 0.73 0.62 0.60 0.65 0.68 0.71 0.67 0.59 0.58 0.56 0.50 0.46 0.47 0.50 0.51 0.46 0.42 0.41 0.41 0.41 0.40 0.39 0.38 0.33 0.31 0.33"}, "peaks_in_eV_(and_Mb)": {"r²SCAN, whole hole": "533.3 (0.79), 535.3 (0.76), 538.1 (0.74), 542.2 (0.51), 545.4 (0.44)", "r²SCAN, half a hole": "533.7 (0.81), 535.3 (0.82), 537.7 (0.88), 539.5 (0.78), 542.0 (0.69), 545.8 (0.51)", "LAK, whole hole": "535.2 (0.75), 538.0 (0.71), 542.3 (0.51)"}, "edge_eV": {"r²SCAN, whole hole": 531.38, "r²SCAN, half a hole": 531.3, "LAK, whole hole": 531.19}, "mean_energy_eV": {"r²SCAN, whole hole": 538.68, "r²SCAN, half a hole": 538.94, "LAK, whole hole": 538.62}}, "absorption_with_the_defect": {"cross-section_in_Mb_at_every_0.5_eV_from_528_eV": {"r²SCAN, whole hole": "0.00 0.00 0.00 0.00 0.00 0.00 0.00 0.00 0.00 0.02 0.06 0.19 0.38 0.62 0.84 0.84 0.77 0.79 0.96 1.12 1.11 1.17 1.25 1.13 0.97 0.85 0.76 0.70 0.59 0.47 0.36 0.29 0.28 0.29 0.30 0.29 0.30 0.31 0.32 0.34 0.36", "r²SCAN, half a hole": "0.00 0.00 0.00 0.00 0.00 0.00 0.00 0.00 0.01 0.04 0.10 0.18 0.29 0.43 0.57 0.73 0.77 0.72 0.68 0.65 0.68 0.90 1.15 1.27 1.27 1.21 1.28 1.28 1.10 0.84 0.59 0.46 0.42 0.41 0.39 0.39 0.38 0.37 0.37 0.39 0.42", "LAK, whole hole": "0.00 0.00 0.00 0.00 0.00 0.00 0.00 0.00 0.00 0.01 0.06 0.18 0.39 0.64 0.84 0.86 0.83 0.86 0.98 1.03 1.01 1.08 1.15 1.10 0.99 0.86 0.75 0.69 0.59 0.47 0.35 0.28 0.27 0.28 0.29 0.29 0.30 0.30 0.32 0.34 0.35"}, "peaks_in_eV_(and_Mb)": {"r²SCAN, whole hole": "535.2 (0.86), 538.9 (1.25)", "r²SCAN, half a hole": "535.9 (0.77), 539.7 (1.28), 541.2 (1.31)", "LAK, whole hole": "535.2 (0.87), 539.0 (1.15)"}, "edge_eV": {"r²SCAN, whole hole": 533.68, "r²SCAN, half a hole": 533.82, "LAK, whole hole": 533.67}, "mean_energy_eV": {"r²SCAN, whole hole": 539.45, "r²SCAN, half a hole": 540.23, "LAK, whole hole": 539.42}}, "change_from_the_perfect_film_eV": {"edge": {"r²SCAN, whole hole": 2.3, "r²SCAN, half a hole": 2.52, "LAK, whole hole": 2.48}, "mean energy": {"r²SCAN, whole hole": 0.77, "r²SCAN, half a hole": 1.29, "LAK, whole hole": 0.8}}, "run_times": ["r²SCAN ground state, with core levels and field gradients, in VASP, 2 runs (162 to 163 atoms): 475 to 559 s each on 16 vCPUs (AMD EPYC).", "r²SCAN single point with a core hole, and its absorption at that density, in VASP, 2 runs (162 to 163 atoms): 2,726 to 2,913 s each on 16 vCPUs (AMD EPYC).", "r²SCAN single point with half a core hole, and its absorption at that density, in VASP, 2 runs (162 to 163 atoms): 1,901 to 2,598 s each on 16 vCPUs (Intel Xeon).", "LAK single point with a core hole, and its absorption at that density, in VASP, 2 runs (162 to 163 atoms): 1,615 to 1,823 s each on 16 vCPUs (AMD EPYC, Intel Xeon).", "LAK ground state, with core levels and field gradients, in VASP, 2 runs (162 to 163 atoms): 755 to 805 s each on 16 vCPUs (AMD EPYC)."]}